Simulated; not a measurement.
{"material": "amorphous B₄₉Si₄₀P₁₁ oxide", "family": "silicate glasses and oxynitrides", "design": {"base": "B", "second": "P", "second_percent": 11, "third": "Si", "third_percent": 40, "fourth": null, "fourth_percent": 0, "nitrogen": 0}, "nominal_atomic_percent": {"B": 17.44, "O": 64.41, "P": 3.91, "Si": 14.23}, "method": "One cell of this glass, which learned potentials quenched from the melt and DFT then relaxed. One cell's values scatter about the glass's. Springs kept the hot anions from pairing. So fast a quench leaves more disorder than a real glass has, and the composition may really crystallise or unmix. VASP then calculated the cells in r²SCAN+rVV10 at one k-point, without spin. A learned potential proposes how the ions follow a strain or a field, and directions in which it slides are pinned. That can leave one cell's modulus a fifth too high. The moduli are Voigt's averages, an upper bound. Neighbours are counted within 1.32 times the cation's usual distance to its three nearest anions, and their means are over the cations. The mean bond length averages each kind of bond's median. The formation energy is from the elements' crystals and molecules, with no correction. The electrons' responses are plain r²SCAN's. The spectrum is of independent electrons on a finer mesh, with the empty bands raised by HSE06's shift. Tauc's line is fitted where α is 30,000 to 200,000 per cm, and no gap is given where it ends well below the cells' lowest transitions. The index is at 633 nm, from ε∞ in a finite field, with that spectrum's dispersion.", "check_against_measurements": {"summary": "Against measurements on dense films and bulk glasses of oxides and oxynitrides, this method's mean error, and its root-mean-square error in a change, were: density 1% low and 5% (45 cases); Young's modulus 18% low and 21% (29 cases); index 1% high and 3% (34 cases); dielectric constant κ 3% low and 37% (76 cases); Tauc gap 13% low and 23% (31 cases, and 1 with no value). Over amorphous materials of all sorts, they were 1% high and 2% for 50 bond lengths, and 1% high and 13% for 53 coordination numbers. No formation energy or thermal conductivity was compared.", "properties": {"density": {"bar": "met", "least_change_taken_as_resolved": "12%"}, "Young's modulus": {"bar": "missed, with an error in a change of 21% (23% among films), against a bar of 11% and 64% for predicting no change", "least_change_taken_as_resolved": "26%"}, "refractive index": {"bar": "missed, with an error in a change of 4.1% among films, against a bar of 3.5% and 19% for predicting no change", "least_change_taken_as_resolved": "7%"}, "dielectric constant κ": {"bar": "missed, with an error in a change of 37% (45% among films), against a bar of 15% and 90% for predicting no change", "least_change_taken_as_resolved": "57%"}, "Tauc gap": {"bar": "missed, with an error in a change of 23%, against a bar of 9% and 39% for predicting no change", "least_change_taken_as_resolved": "26%"}, "mean bond length": {"bar": "missed, with an error in a change of 2.7% among films, against a bar of 2% and 22% for predicting no change", "least_change_taken_as_resolved": "4%"}, "mean coordination number": {"bar": "missed, with an error in a change of 13% (15% among films), against a bar of 10% and 69% for predicting no change", "least_change_taken_as_resolved": "17%"}}}, "atoms_in_the_cell": {"B": 18, "O": 67, "P": 4, "Si": 15}, "density_g_per_cm3": 2.112, "youngs_modulus_gpa": 45.635, "mean_coordination": 3.541, "mean_bond_length_angstrom": 1.507, "formation_energy_ev_per_atom": -2.679, "bulk_modulus_gpa": 25.767, "shear_modulus_gpa": 18.938, "failures": [], "structure_from_the_learned_potential": {"cubic_cell_side_angstrom": 11.284, "positions_angstrom": {"B": [[2.501, 7.399, 5.311], [1.456, 8.097, 2.991], [5.175, 6.634, 2.298], [0.863, 10.799, 7.422], [4.327, 2.835, 5.443], [6.716, 0.671, 3.11], [5.001, 8.283, 0.269], [9.71, 5.078, 3.108], [10.126, 3.141, 8.255], [7.547, 6.103, 2.684], [0.885, 1.02, 2.584], [7.069, 3.078, 10.192], [6.648, 8.065, 7.524], [11.243, 10.068, 3.27], [6.851, 1.768, 1.009], [2.723, 6.119, 2.195], [2.829, 0.69, 0.877], [5.139, 0.206, 1.466]], "O": [[9.293, 5.464, 0.053], [8.351, 5.1, 3.213], [10.761, 10.277, 11.046], [6.92, 0.655, 4.448], [10.386, 4.099, 3.77], [1.742, 8.0, 9.264], [3.035, 1.514, 11.067], [1.829, 7.227, 2.056], [1.326, 3.905, 5.175], [6.646, 10.965, 9.314], [10.395, 5.98, 2.314], [0.793, 9.236, 2.597], [0.958, 2.297, 3.085], [2.644, 6.007, 5.492], [10.057, 8.028, 0.452], [9.321, 5.95, 8.769], [1.984, 0.271, 7.489], [3.739, 8.32, 11.017], [8.506, 9.474, 10.418], [10.413, 4.079, 7.286], [3.52, 1.91, 6.023], [9.427, 8.775, 6.47], [5.926, 9.234, 11.156], [7.306, 1.616, 2.295], [9.924, 3.513, 9.556], [5.678, 2.783, 5.403], [6.791, 8.361, 8.836], [3.825, 11.171, 1.333], [2.287, 2.606, 8.859], [6.22, 6.046, 2.951], [3.781, 3.941, 4.772], [0.126, 10.571, 8.554], [2.646, 5.454, 9.532], [6.633, 0.925, 7.051], [0.68, 1.233, 10.303], [9.752, 6.343, 6.166], [10.363, 9.567, 4.187], [8.044, 6.976, 1.749], [3.956, 6.459, 2.839], [6.392, 2.305, 9.312], [2.871, 5.41, 0.957], [5.623, 8.5, 6.757], [2.062, 10.278, 10.353], [8.306, 2.443, 5.795], [7.59, 7.227, 6.955], [7.476, 4.316, 9.779], [9.006, 10.117, 1.561], [5.393, 7.357, 1.15], [3.852, 9.294, 8.556], [0.437, 10.252, 6.256], [8.269, 7.57, 4.507], [4.416, 0.889, 8.359], [1.495, 3.457, 11.108], [1.763, 7.962, 4.346], [0.019, 0.148, 3.154], [9.346, 0.038, 6.046], [3.08, 8.132, 6.292], [0.515, 6.243, 7.876], [5.77, 11.1, 2.609], [0.631, 5.953, 10.639], [5.759, 1.049, 0.579], [7.409, 2.692, 0.185], [1.639, 0.663, 1.517], [2.096, 5.075, 3.182], [9.944, 1.86, 7.827], [10.888, 2.016, 5.331], [4.07, 10.601, 6.295]], "P": [[2.477, 4.758, 4.601], [1.904, 2.234, 10.216], [9.518, 9.511, 0.34], [8.705, 7.492, 5.893]], "Si": [[10.207, 10.003, 5.716], [6.937, 9.522, 9.947], [9.006, 4.837, 9.912], [6.018, 0.946, 8.547], [1.363, 6.447, 9.236], [0.59, 10.901, 10.066], [6.871, 1.707, 5.663], [3.49, 0.645, 7.055], [1.971, 5.033, 11.003], [0.196, 3.072, 4.288], [9.63, 1.616, 6.237], [9.494, 6.647, 1.126], [4.144, 9.129, 6.965], [10.327, 5.677, 7.535], [2.89, 8.98, 9.822]]}}, "structure_relaxed_by_dft": {"cubic_cell_side_angstrom": 11.251, "positions_angstrom": {"B": [[2.496, 7.383, 5.315], [1.442, 8.083, 2.994], [5.149, 6.686, 2.405], [0.834, 10.734, 7.42], [4.294, 2.801, 5.385], [6.824, 0.633, 3.002], [4.978, 8.297, 0.324], [9.669, 5.052, 3.137], [10.134, 3.151, 8.255], [7.532, 6.191, 2.829], [0.883, 1.019, 2.574], [7.112, 3.038, 10.03], [6.638, 8.03, 7.516], [11.155, 10.048, 3.243], [6.932, 1.72, 0.886], [2.694, 6.086, 2.204], [2.836, 0.686, 0.848], [5.172, 0.213, 1.403]], "O": [[9.189, 5.497, 0.053], [8.319, 5.138, 3.31], [10.722, 10.261, 11.07], [7.046, 0.645, 4.339], [10.343, 4.052, 3.768], [1.739, 7.988, 9.243], [3.015, 1.506, 10.989], [1.806, 7.2, 2.063], [1.308, 3.887, 5.192], [6.626, 10.912, 9.242], [10.355, 5.936, 2.311], [0.746, 9.202, 2.594], [0.987, 2.274, 3.12], [2.606, 5.984, 5.48], [10.009, 8.014, 0.469], [9.327, 5.976, 8.728], [1.936, 0.269, 7.478], [3.725, 8.294, 11.014], [8.477, 9.494, 10.439], [10.395, 4.074, 7.258], [3.473, 1.914, 6.004], [9.343, 8.729, 6.449], [5.902, 9.224, 11.115], [7.433, 1.539, 2.152], [9.96, 3.563, 9.551], [5.639, 2.682, 5.28], [6.838, 8.301, 8.828], [3.852, 11.151, 1.293], [2.228, 2.609, 8.81], [6.198, 6.162, 3.108], [3.756, 3.932, 4.747], [0.106, 10.5, 8.56], [2.639, 5.442, 9.503], [6.546, 0.812, 6.932], [0.654, 1.232, 10.279], [9.714, 6.32, 6.113], [10.282, 9.562, 4.18], [8.018, 7.0, 1.821], [3.918, 6.408, 2.875], [6.426, 2.29, 9.138], [2.847, 5.385, 0.959], [5.622, 8.526, 6.776], [2.052, 10.259, 10.356], [8.253, 2.424, 5.847], [7.53, 7.16, 6.899], [7.489, 4.301, 9.652], [8.988, 10.077, 1.622], [5.365, 7.456, 1.287], [3.843, 9.291, 8.555], [0.414, 10.161, 6.262], [8.224, 7.551, 4.471], [4.38, 0.882, 8.328], [1.48, 3.442, 11.071], [1.786, 7.981, 4.346], [11.222, 0.159, 3.097], [9.309, 0.025, 6.102], [3.088, 8.074, 6.32], [0.536, 6.245, 7.814], [5.825, 11.062, 2.533], [0.604, 5.935, 10.586], [5.778, 1.062, 0.507], [7.503, 2.606, 0.029], [1.666, 0.676, 1.522], [2.053, 5.039, 3.182], [9.931, 1.865, 7.853], [10.842, 1.984, 5.346], [4.007, 10.57, 6.262]], "P": [[2.447, 4.735, 4.596], [1.874, 2.228, 10.169], [9.486, 9.495, 0.384], [8.647, 7.449, 5.857]], "Si": [[10.146, 9.958, 5.718], [6.927, 9.493, 9.916], [8.995, 4.862, 9.869], [5.992, 0.909, 8.45], [1.36, 6.437, 9.193], [0.57, 10.861, 10.065], [6.855, 1.642, 5.585], [3.435, 0.65, 7.033], [1.947, 5.018, 10.967], [0.186, 3.039, 4.304], [9.589, 1.606, 6.271], [9.439, 6.639, 1.156], [4.127, 9.116, 6.961], [10.314, 5.675, 7.484], [2.883, 8.963, 9.82]]}}, "run_times": ["melt and quench on the learned potential PET-MAD-S 1.6 (with VASP's single points, to correct its pressure), 6 runs (101 to 104 atoms): 6,921 to 10,948 s each on 4 vCPUs (AMD EPYC).", "r²SCAN+rVV10 relaxation in VASP, 6 runs (101 to 104 atoms): 404 to 704 s each on 16 vCPUs (AMD EPYC).", "r²SCAN response to a field in VASP, 4 runs (101 to 104 atoms): 1,361 to 1,785 s each on 16 vCPUs (AMD EPYC, Intel Xeon).", "r²SCAN+rVV10 force constants in VASP, 4 runs (101 to 104 atoms): 490 to 831 s each on 16 vCPUs (AMD EPYC, Intel Xeon).", "r²SCAN+rVV10 elastic constants in VASP, 5 runs (101 to 104 atoms): 753 to 1,568 s each on 16 vCPUs (AMD EPYC).", "HSE06 levels in VASP, 4 runs (101 to 104 atoms): 156 to 201 s each on 16 vCPUs (AMD EPYC).", "r²SCAN optical spectrum in VASP, 4 runs (101 to 104 atoms): 539 to 689 s each on 16 vCPUs (AMD EPYC).", "r²SCAN response to a field in VASP (again, by damped steps, as the Born charges had missed their sum rule), 3 runs (101 to 104 atoms): 947 to 2,045 s each on 16 vCPUs (AMD EPYC, Intel Xeon).", "r²SCAN+rVV10 elastic constants in VASP, with no result: 1,123 s on 16 vCPUs (AMD EPYC)."]}